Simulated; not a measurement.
{"formula": "NaBr·2H2O", "space_group": "P2_1/c", "property": "point defect", "of": {"defect": "Br on O's site", "site": ["O", "4e", 0.2073, 0.6851, 0.8303]}, "method": {"name": "r²SCAN+rVV10 supercell at one k-point, searched from several starting structures in PBEsol, corrected for its size, and set against HSE06's band edges", "program": "VASP 6.6.1, with our DFT code for the band edges and the permittivity, and pydefect 0.10.1 for the correction"}, "notes": ["Charges from +1 to −1 were calculated, in a supercell of 96 atoms whose images lie 10.3 Å apart. There, at one mean-value k-point, away from Γ, VASP relaxed 15 defect structures with PBEsol, and then, with r²SCAN+rVV10, the best at each charge that the defect held. A relaxation stops, often at its first step in the second functional, once it is predicted to gain under 4 meV more in the first or 8 meV in the second, and that gain is counted. One that runs out of steps may have up to 50 meV left. The size correction (after Kumagai and Oba) uses a static permittivity of 4.0 to 5.4 by axis. Of two sites it is on the one that is lowest at a charge of +1, by 0.12 eV in PBEsol. Its other charges were started only there, and on another site its levels may differ.", "Only the nearest neighbours are listed, so longer bonds may be left out.", "The remaining notes are on the crystal's structure and ground state.", "The gap in r²SCAN+rVV10 is typically 20 to 30% too narrow, by our tests."], "caution": "Some of these results are doubtful; see the notes after them.", "values": {"stable_charges": null, "transition_levels": null, "formation_energy_with_fermi_level_at_valence_band_top_eV": null, "formation_energy_with_fermi_level_in_mid_gap_eV": null}, "structure": {"cell": {"a": 6.553, "b": 10.271, "c": 6.637, "beta": 115.31}, "sites": [["Na", "4e", 0.0099, 0.1674, 0.4533], ["O", "4e", 0.2073, 0.6851, 0.8303], ["O", "4e", 0.2211, 0.0115, 0.7234], ["H", "4e", 0.2183, 0.5969, 0.7807], ["H", "4e", 0.2434, 0.0405, 0.8714], ["H", "4e", 0.3609, 0.7036, 0.9373], ["H", "4e", 0.3707, 0.5135, 0.2392], ["Br", "4e", 0.2948, 0.1195, 0.2182]], "relaxed_in": "r²SCAN+rVV10", "starting_structure": "a calculated one from the Materials Project"}, "ground_state": {"method": "r²SCAN+rVV10", "program": "our DFT code", "energy_above_hull_meV_per_atom": 0, "magnetic_order": "none"}, "notes_on_the_results": {"notes": ["The band edges are HSE06's, by our DFT code, 5.7 eV apart. Aligned by the mean electrostatic potential, HSE06's valence-band top lies 0.46 eV below r²SCAN+rVV10's, and its conduction-band bottom 0.32 eV above r²SCAN+rVV10's, whose gap is 4.96 eV with the supercell's settings. Unless it is said below, a deep level stays put while those edges move, so its depth changes by that edge's shift.", "The defect's levels aren't settled, since at a charge of −1 the whole cell rearranged. Started from the same rearrangement, the perfect supercell gains nothing that matters in PBEsol, so the rearrangement is the defect's own, and reaches too far for this cell.", "The study goes on without counting those runs of the defect, so none of the numbers below is settled. As the Fermi level rises through the gap, the defect's charge goes from +1 to −1. (+1/−1) lies 2.51 eV above the valence-band top and 3.23 eV below the conduction-band bottom. It takes more than one electron at once (negative U), and there the charge 0 lies 0.49 eV higher. A missing state could only deepen the donor level.", "At a charge of +1, it has 2 H at 1.75 to 1.82 Å, where O had 2 H at 0.97 Å, and lies 0.4 Å off the site, and one H atom has moved 1.3 Å away from the defect's site. At a charge of −1, it has 2 H at 2.45 to 2.84 Å and 2 Na at 2.68 to 2.73 Å, where O had 3 H at 0.97 to 3.02 Å and 2 Na at 2.36 to 2.42 Å (of which 1 H is now 3.20 Å away), and lies 0.4 Å off the site, and one H atom has moved 3.3 Å away from the defect's site.", "Formation energy, not settled: 2.79 eV with the Fermi level in mid-gap (0.63 eV at the valence-band top and −0.08 eV at the conduction-band bottom), under the conditions of growth that favour the defect most, with chemical potentials, counted from the elements at 0 K, of −1.08 eV for Br and −1.78 eV for O, in equilibrium with Br₂ gas at 1000 K and 1 bar, H₂ gas at 1000 K and 1 bar and solid H₂O from the Materials Project. Under the conditions that favour it least, it costs 0.55 eV more. Where the energy is below zero, the defect would form until it had moved the Fermi level.", "At a charge of 0 the defect can capture a hole from the valence-band top, which frees 3.00 eV. Its luminescence isn't settled, since its levels aren't, so these numbers are only for information. The atoms then rearrange, by 10.2 amu^½ Å in mass-weighted distance, and give 3.10 eV to phonons, which is more than that, so it gives off no light. Of that relaxation, 0.25 eV is the correction for the cell's size, mostly for the ions' polarisation beyond it. The motion and its forces are only those within the cell. An atom moves by 1.5 Å or more, so that distance is too long if a like site lies nearer. By the forces that set off that motion, the phonons' mean energy is 19 meV, and so the Huang–Rhys factor is 165. The two states' parabolas cross 0.00 eV up, which is the classical barrier to capture without light. Any error in HSE06's gap passes into these energies. This capture is at the level (+1/0), 3.00 eV above the valence-band top and 2.74 eV below the conduction-band bottom. That isn't among the levels above, since the state at a charge of 0 misses being stable by 0.49 eV where it comes nearest. In that state, with one unpaired electron and 93% of the atoms' spin on two Br, it has 5 H at 2.65 to 3.20 Å, 1 Br at 2.84 Å and 2 Na at 2.86 to 3.14 Å, where O had 3 H at 0.97 to 3.02 Å and 2 Na at 2.36 to 2.42 Å (of which 1 H is now 3.36 Å away), and lies 1.1 Å off the site, and one H atom has moved 3.1 Å away from the defect's site.", "At a charge of −1 at least one starting structure didn't settle, or rearranged the whole cell, and is left out."], "on_the_method": {"known_error": "This sort of defect wasn't checked systematically, but donors' levels deeper than 0.1 eV were 0.4 eV from measured ones on average, and anion vacancies' 0.6 eV; formation energies were 0.5 eV off for Schottky and Frenkel pairs, nearly all in halides, and a like calculation of neutral oxygen vacancies was 0.8 eV off."}}, "run_times": {"this_property": ["Our DFT code, r²SCAN single point (32 atoms, 24 k-points): 12 s on 4 vCPUs (AMD EPYC).", "Our DFT code, r²SCAN single point (32 atoms, 96 k-points): 10 s on 16 vCPUs (AMD EPYC).", "Our DFT code, r²SCAN single point with band energies, 3 runs (32 atoms, 24 k-points): from 6 s (bands at 20 k-points) to 9 s (bands at 86 k-points) on 16 vCPUs (AMD EPYC), summing to 23 s.", "Our DFT code, HSE06 single point with band energies (32 atoms, 20 k-points, bands at 2 k-points): 92 s on 16 vCPUs (Intel Xeon).", "Our DFT code, r²SCAN single point with band energies (32 atoms, 48 k-points, bands at 4 k-points): 5 s on 16 vCPUs (AMD EPYC).", "Our DFT code, r²SCAN DFPT Γ-point phonons, permittivity and Born charges with their ground state (32 atoms, 24 k-points, further k-points of its own for the field's response): 45 s on 16 vCPUs (Intel Xeon).", "pydefect, finite-size charge corrections, 17 runs: 2 s each on 4 vCPUs (Intel Xeon), summing to 34 s.", "Its runs, timed or not, include those on the perfect crystal, and any on an element, but not those behind its hull of competing phases."]}}